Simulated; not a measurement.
{"capacitor": "A film of polar (Pca2₁) Hf₀.₅Zr₀.₅O₂ (001), 8 cation planes thick, at the polar bulk's lattice, between Mo(110) electrodes, with 1/2 O removed for each outermost cation at the top face", "model": "It's a periodic stack at 0 K, which starts as one domain with abrupt, coherent interfaces, though the search may move their outermost anions. One slab of the electrode joins the film's top to the next image's bottom, which shorts the capacitor. The cell's area is 79.2 Å², each plane has 6 of the film's cations, and the electrodes are strained onto it. The alloy is one ordered arrangement, with the same composition in every layer, so its gap can differ from a random alloy's. Unless a change is named, the film starts stoichiometric, with each face ending in half of a plane of O, one for each outermost cation. Polarisation is counted from the cubic fluorite's, with every O kept between its two planes of cations.", "method": "Plane-wave PAW DFT in VASP 6.6.1 at 520 eV, with 2 irreducible k-points, Gaussian smearing of 0.15 eV and no spin. For each face the learned potential PET-MAD proposed structures, from a basin-hopping search of the registry and the outermost atoms' places, at one orientation of the electrode. Where it found several low ones, they were ranked by three DFT steps each, in a film of 6 cation planes whose middle was held as in the bulk. The whole stack's atoms and its third cell vector were then relaxed in r²SCAN+rVV10, with PET-MAD proposing the steps. Every other method is a single point on that structure. A barrier is the distance from the Fermi level to the film's band edge, extrapolated to its outermost cations along the straight line of the electrostatic potential at its middle's atoms, whose slope is the field. In a polar (001) fluorite that line is fitted with a tail from each face, which falls to 31% a plane, so its field is the one that the middle would have without the faces' distortions. r²SCAN+rVV10's edges are those of a crystal that repeats the film's middle, on a Γ-centred mesh and without spin–orbit coupling. Each other method's edges are those, moved by its difference from r²SCAN+rVV10 in the bulk. r²SCAN+rVV10, PBEsol, LDA and RPBE, whose gaps are too small, are each self-consistent in the whole stack, as is TASK, whose gap is wider. The values with HSE06's edges keep r²SCAN+rVV10's potential and Fermi level in the stack. The polarisation is the Berry phase of the crystal that repeats the middle, and the displacement field adds the electrons' response to the film's field, by PBEsol's optical permittivity. A layer's offset is null where it lacks a fifth or more of the bulk's anions. A contact is a pair within 1.2 times the sum of its covalent radii, and isn't a bond where anions lie between two metals.", "known_errors": "These ideal interfaces miss our marks against measured ones, which are rough, oxidised and full of defects. Our 52 barriers with HSE06's edges are a mean of 0.6 eV (28%) off, counting three that we couldn't calculate as wholly wrong, and their changes between electrodes 0.47 eV (94%), with 71% of signs right. In GaN the Fermi level always came out too near the valence band, by up to 1.2 eV. In our own tests, HSE06 in the whole stack differed from its edges alone by a mean of 0.15 eV, and by up to 0.7 (25%). An electrode twice as thick moved two stacks' barriers by up to 0.07 eV (3%), and Quantum ESPRESSO matched VASP's PBEsol barriers to a mean of 0.01 eV (under 1%). The barriers' changes on switching also miss our mark. Eight are a mean of 0.7 eV (130%) from measured ones, which is worse than guessing no change. SrRuO₃'s screening length on BaTiO₃ is 2.1 and 3.4 times two measured ones. An electrode twice as thick moved two stacks' changes by 0.05 eV (14 and 10%). The four built-in voltages that we checked against measurements were a mean of 1.3 V (about 190%) off, and two had the wrong sign. These energies have no measured values to be checked against. Faces of nearly the same energy can have very different barriers, and the search can miss a lower one. Between HfO₂, Hf₀.₅Zr₀.₅O₂ and ZrO₂ on one electrode, beyond the usual shift between those films, 30% of the barriers differed by over 0.25 eV (14% of their mean), and the worst by 2.5 eV, which can reverse the change on switching. So such a difference may come from the face that was found, and not from the film or electrode.", "numerical_checks": {"polarised_upwards": "The relaxation took 5 DFT points, and left a largest force of 0.023 eV/Å. With the faces' tails fitted, r²SCAN+rVV10's voltage across the film, as the top's barrier less the bottom's, is -0.50 V, where a plain line gives -0.61. A single point with spin ended with no moment over 0.05 µB. A finer k-mesh moves PBEsol's barriers by up to 0.018 eV (0.4% of its gap), and the voltage across the film from -0.432 to -0.456 V (by 5%).", "polarised_downwards": "The relaxation took 8 DFT points, and left a largest force of 0.016 eV/Å. With the faces' tails fitted, r²SCAN+rVV10's voltage across the film, as the top's barrier less the bottom's, is -0.11 V, where a plain line gives 0.04. A single point with spin ended with no moment over 0.05 µB. A finer k-mesh moves PBEsol's barriers by up to 0.015 eV (0.4% of its gap), and the voltage across the film from -0.105 to -0.130 V (by 24%)."}, "the_film's_bulk": {"lattice": "stress-free", "atoms_in_its_cell": 12, "that_cell's_r²SCAN+rVV10_edges_A": [5.245, 5.035, 5.057], "angles_deg": [90.0, 90.0, 90.0], "gaps_eV": {"r²SCAN+rVV10": 4.59, "PBEsol": 4.03, "LDA": 3.97, "RPBE": 4.14, "TASK": 5.33, "HSE06": 5.75}, "the_polar_phase's_r²SCAN+rVV10_polarisation_across_the_film_uC_per_cm2": 54.7, "its_PBEsol_optical_permittivity": 5.22}, "the_electrodes": {"crystal": "bcc Mo", "face": "Mo(110)", "r²SCAN+rVV10_bulk_a_b_c_A": [3.14, 3.14, 3.14], "principal_strains_to_fit_the_film_percent": [2.6, 0.7], "atomic_planes": 5, "atoms_in_its_first_plane": {"Mo": 11}}, "on_switching": {"about": "Each polarity has its own lowest interfaces, so these include any change in their bonding or registry, which a real electrode may not follow. The effective screening length is ε₀ times the barrier's change over the displacement field's, and is negative where that bonding outweighs the imperfect screening.", "the_bottom_electrode": {"electron_barrier_with_the_polarisation_pointing_away_less_towards_it_eV": {"r²SCAN+rVV10": 0.0, "PBEsol": 0.0, "LDA": 0.0, "RPBE": -0.01, "TASK": -0.01, "the_methods_agree_in_sign": "too close to tell", "PBEsol_on_a_finer_k-mesh": 0.0}, "r²SCAN+rVV10_effective_screening_length_A": 0.0}, "the_top_electrode": {"electron_barrier_with_the_polarisation_pointing_away_less_towards_it_eV": {"r²SCAN+rVV10": 0.39, "PBEsol": 0.33, "LDA": 0.33, "RPBE": 0.35, "TASK": 0.44, "the_methods_agree_in_sign": "yes", "PBEsol_on_a_finer_k-mesh": 0.32}, "r²SCAN+rVV10_effective_screening_length_A": 0.033}, "built-in_voltage_as_the_top's_electron_barrier_less_the_bottom's_interpolated_to_no_displacement_field_V": {"r²SCAN+rVV10": -0.32, "PBEsol": -0.28, "LDA": -0.28, "RPBE": -0.29, "TASK": -0.36, "the_methods_agree_in_sign": "yes"}, "mean_of_the_two_electron_barriers_upwards_less_downwards_eV": {"r²SCAN+rVV10": -0.19, "PBEsol": -0.17, "LDA": -0.16, "RPBE": -0.18, "TASK": -0.23, "the_methods_agree_in_sign": "yes"}, "energy_polarised_upwards_less_downwards_J_per_m2": {"r²SCAN+rVV10": 0.17, "PBEsol": 0.16, "LDA": 0.15, "RPBE": 0.19, "the_methods_agree_in_sign": "yes", "PBEsol_on_a_finer_k-mesh": 0.15}, "r²SCAN+rVV10_voltage_on_the_top_electrode_that_would_make_both_equally_stable_to_first_order_V": -0.17}, "what_the_change_does": {"about": "These are against the same capacitor with no change. The changed face was searched afresh, so they include any change in its reconstruction or registry, which can outweigh a small change's own effect. The O goes to O₂ at 0 K, with no zero-point energy or correction of the molecule's binding.", "without_the_change": "It stays polar, with 98% of the bulk's polarisation across its middle.", "polarised_upwards": {"outcome": "It stays polar, with 91% of the bulk's polarisation across its middle.", "shift_of_the_top's_electron_barrier_eV": {"r²SCAN+rVV10": -0.45, "PBEsol": -0.39, "LDA": -0.38, "RPBE": -0.41, "TASK": -0.52, "the_methods_agree_in_sign": "yes"}, "energy_of_the_change_eV_for_each_atom_removed": {"r²SCAN+rVV10": 4.81, "PBEsol": 4.48, "LDA": 4.92, "RPBE": 4.01, "the_methods_agree_in_sign": "yes", "PBEsol_on_a_finer_k-mesh": 4.48}}, "polarised_downwards": {"outcome": "It stays polar, with 101% of the bulk's polarisation across its middle.", "shift_of_the_top's_electron_barrier_eV": {"r²SCAN+rVV10": -0.14, "PBEsol": -0.12, "LDA": -0.12, "RPBE": -0.13, "TASK": -0.16, "the_methods_agree_in_sign": "yes"}, "energy_of_the_change_eV_for_each_atom_removed": {"r²SCAN+rVV10": 4.52, "PBEsol": 4.21, "LDA": 4.67, "RPBE": 3.69, "the_methods_agree_in_sign": "yes", "PBEsol_on_a_finer_k-mesh": 4.23}}}, "polarised_upwards": {"outcome": "It stays polar, with 91% of the bulk's polarisation across its middle.", "between_the_outermost_cation_planes_A": 17.55, "barriers_at_the_bottom_and_top_eV": {"HSE06's edges on r²SCAN+rVV10's line-up": {"for_electrons": [1.96, 1.47], "for_holes": [3.8, 4.3]}, "r²SCAN+rVV10": {"for_electrons": [1.54, 1.04], "for_holes": [3.06, 3.56]}, "PBEsol": {"for_electrons": [1.3, 0.87], "for_holes": [2.73, 3.17]}, "LDA": {"for_electrons": [1.25, 0.82], "for_holes": [2.74, 3.17]}, "RPBE": {"for_electrons": [1.36, 0.92], "for_holes": [2.79, 3.23]}, "TASK": {"for_electrons": [1.85, 1.29], "for_holes": [3.49, 4.05]}, "PBEsol_on_a_finer_k-mesh": {"for_electrons": [1.32, 0.87], "for_holes": [2.72, 3.17]}}, "upward_field_in_the_film_MV_per_cm": {"r²SCAN+rVV10": -2.8, "PBEsol": -2.5, "LDA": -2.4, "RPBE": -2.5, "TASK": -3.2}, "r²SCAN+rVV10_in_the_middle": {"upward_polarisation_of_its_structure_at_no_field_uC_per_cm2": 49.8, "upward_displacement_field_uC_per_cm2": 48.5, "strain_across_the_film_percent": 0.1}, "r²SCAN+rVV10_cation_planes_from_the_bottom": {"height_A": [0.0, 2.5, 5.04, 7.57, 10.11, 12.63, 15.17, 17.55], "cations'_offset_above_their_layer's_anions_A": [null, 0.25, 0.27, 0.27, 0.27, 0.27, 0.27, null], "that_offset_in_the_bulk_A": [0.29, 0.29, 0.29, 0.29, 0.29, 0.29, 0.29, 0.29], "states_at_the_Fermi_level_per_eV_and_cation": [0.11, 0.007, 0.00037, 4.3e-05, 0.00015, 0.0024, 0.023, 0.26], "cations'_mean_Bader_charge_e": [2.44, 2.67, 2.67, 2.67, 2.67, 2.67, 2.65, 2.05]}, "r²SCAN+rVV10_interfaces": {"bottom": {"outermost_cations_to_the_electrode's_first_plane_A": 2.77, "that_plane's_buckling_A": 0.28, "outermost_non-metals'_heights_beyond_those_cations_A": {"O": [1.12, 1.15, 1.2, 1.33, 1.34, 1.47]}, "contacts_from_the_film_to_the_electrode": [{"pair": "O–Mo", "per_nm2": 18.9, "shortest_and_mean_A": [2.07, 2.19]}, {"pair": "Zr–Mo", "per_nm2": 13.9, "shortest_and_mean_A": [2.93, 3.39]}, {"pair": "Hf–Mo", "per_nm2": 12.6, "shortest_and_mean_A": [2.93, 3.4]}], "Bader_charge_of_the_electrode's_nearer_half_e_per_nm2": 2.97, "outermost_non-metals'_mean_Bader_charges_e": {"O": -1.25}, "search": "PET-MAD relaxed 192 structures, and DFT tried 4. In J/m² over the chosen one they had 0.00, 0.04, 0.14, 0.15 in r²SCAN+rVV10, roughly, and 0.00, 0.05, 0.10, 0.11 on PET-MAD."}, "top": {"outermost_cations_to_the_electrode's_first_plane_A": 2.46, "that_plane's_buckling_A": 0.28, "outermost_non-metals'_heights_beyond_those_cations_A": {"O": [0.19, 0.2, 0.97]}, "contacts_from_the_film_to_the_electrode": [{"pair": "O–Mo", "per_nm2": 6.3, "shortest_and_mean_A": [2.18, 2.21]}, {"pair": "Zr–Mo", "per_nm2": 16.4, "shortest_and_mean_A": [2.65, 3.2]}, {"pair": "Hf–Mo", "per_nm2": 13.9, "shortest_and_mean_A": [2.85, 3.19]}], "the_film_is_reconstructed_here": "Its atoms under the outermost cations lie up to 0.6 Å from the bulk's sites.", "Bader_charge_of_the_electrode's_nearer_half_e_per_nm2": -2.28, "outermost_non-metals'_mean_Bader_charges_e": {"O": -1.29}, "search": "PET-MAD relaxed 192 structures, and DFT tried 4. In J/m² over the chosen one they had 0.05, 0.04, 0.00, 0.09 in r²SCAN+rVV10, roughly, and -0.08, -0.04, 0.00, 0.00 on PET-MAD."}}, "r²SCAN+rVV10_structure": {"formula": "O93Hf24Zr24Mo55", "cell_A": [[5.245, 0.0, 0.0], [0.005, 15.105, 0.0], [2.481, -2.651, 31.465]], "only_these_atoms_are_printed": "those from 0.7 Å inside the outermost cations' planes to 3.7 Å outside", "atoms_x_y_z_A": "Mo 3.42 13.15 -2.91; Mo 0.68 14.68 -2.91; Mo 2.12 6.36 -2.89; Mo 4.93 5.03 -2.84; Mo 3.88 10.60 -2.83; Mo 2.43 3.54 -2.73; Mo 0.98 11.87 -2.71; Mo 1.53 9.32 -2.70; Mo 3.02 0.80 -2.67; Mo 4.38 7.67 -2.67; Mo 5.19 2.13 -2.63; O 1.35 5.00 -1.47; O 4.14 3.72 -1.34; O 3.39 9.18 -1.33; O 0.72 13.44 -1.20; O 3.30 14.31 -1.15; O 0.64 8.33 -1.12; Hf 5.06 14.98 -0.05; Zr 2.45 7.65 -0.03; Zr 2.43 12.70 -0.02; Hf 5.08 9.99 0.00; Zr 2.60 2.52 0.02; Hf 5.14 5.00 0.09; O 0.81 1.57 0.64; O 3.43 5.99 0.69; Hf 5.05 7.34 17.40; Hf 5.05 12.45 17.51; Hf 0.20 2.70 17.53; Zr 2.44 10.14 17.54; Zr 2.69 0.17 17.62; Zr 2.86 4.66 17.71; O 4.71 0.84 17.74; O 2.19 2.18 17.75; O 4.26 10.65 18.52; Mo 2.13 2.40 19.92; Mo 0.74 10.67 19.93; Mo 4.95 0.90 19.93; Mo 3.15 12.02 19.95; Mo 1.22 7.86 19.98; Mo 3.98 6.55 19.99; Mo 3.60 9.17 20.01; Mo 4.43 3.80 20.01; Mo 1.51 5.18 20.02; Mo 0.30 13.41 20.14; Mo 2.66 14.66 20.20"}}, "polarised_downwards": {"outcome": "It stays polar, with 101% of the bulk's polarisation across its middle.", "between_the_outermost_cation_planes_A": 17.61, "barriers_at_the_bottom_and_top_eV": {"HSE06's edges on r²SCAN+rVV10's line-up": {"for_electrons": [1.97, 1.85], "for_holes": [3.81, 3.92]}, "r²SCAN+rVV10": {"for_electrons": [1.54, 1.43], "for_holes": [3.07, 3.18]}, "PBEsol": {"for_electrons": [1.31, 1.2], "for_holes": [2.74, 2.84]}, "LDA": {"for_electrons": [1.25, 1.15], "for_holes": [2.75, 2.85]}, "RPBE": {"for_electrons": [1.38, 1.26], "for_holes": [2.78, 2.9]}, "TASK": {"for_electrons": [1.86, 1.73], "for_holes": [3.48, 3.62]}, "PBEsol_on_a_finer_k-mesh": {"for_electrons": [1.32, 1.19], "for_holes": [2.73, 2.86]}}, "upward_field_in_the_film_MV_per_cm": {"r²SCAN+rVV10": -0.6, "PBEsol": -0.6, "LDA": -0.6, "RPBE": -0.6, "TASK": -0.8}, "r²SCAN+rVV10_in_the_middle": {"upward_polarisation_of_its_structure_at_no_field_uC_per_cm2": -55.0, "upward_displacement_field_uC_per_cm2": -55.3, "strain_across_the_film_percent": -0.1}, "r²SCAN+rVV10_cation_planes_from_the_bottom": {"height_A": [0.0, 2.49, 5.0, 7.53, 10.06, 12.58, 15.12, 17.61], "cations'_offset_above_their_layer's_anions_A": [null, -0.29, -0.3, -0.29, -0.29, -0.29, -0.28, null], "that_offset_in_the_bulk_A": [-0.29, -0.29, -0.29, -0.29, -0.29, -0.29, -0.29, -0.29], "states_at_the_Fermi_level_per_eV_and_cation": [0.16, 0.0077, 0.0006, 4.6e-05, 4.2e-05, 0.00054, 0.0092, 0.14], "cations'_mean_Bader_charge_e": [2.26, 2.66, 2.67, 2.67, 2.67, 2.67, 2.67, 2.28]}, "r²SCAN+rVV10_interfaces": {"bottom": {"outermost_cations_to_the_electrode's_first_plane_A": 2.56, "that_plane's_buckling_A": 0.31, "outermost_non-metals'_heights_beyond_those_cations_A": {"O": [0.26, 0.35, 0.47, 0.82, 0.83, 1.1]}, "contacts_from_the_film_to_the_electrode": [{"pair": "O–Mo", "per_nm2": 11.4, "shortest_and_mean_A": [2.11, 2.17]}, {"pair": "Hf–Mo", "per_nm2": 13.9, "shortest_and_mean_A": [2.78, 3.27]}, {"pair": "Zr–Mo", "per_nm2": 13.9, "shortest_and_mean_A": [2.79, 3.18]}], "the_film_is_reconstructed_here": "Its atoms under the outermost cations lie up to 0.8 Å from the bulk's sites.", "Bader_charge_of_the_electrode's_nearer_half_e_per_nm2": 0.38, "outermost_non-metals'_mean_Bader_charges_e": {"O": -1.26}, "search": "PET-MAD relaxed 192 structures, and DFT tried 4. In J/m² over the chosen one they had 0.17, 0.00, 0.04, 0.03 in r²SCAN+rVV10, roughly, and -0.03, 0.00, 0.01, 0.01 on PET-MAD."}, "top": {"outermost_cations_to_the_electrode's_first_plane_A": 2.68, "that_plane's_buckling_A": 0.19, "outermost_non-metals'_heights_beyond_those_cations_A": {"O": [1.26, 1.26, 1.31]}, "contacts_from_the_film_to_the_electrode": [{"pair": "O–Mo", "per_nm2": 11.4, "shortest_and_mean_A": [2.09, 2.18]}, {"pair": "Hf–Mo", "per_nm2": 13.9, "shortest_and_mean_A": [2.78, 3.36]}, {"pair": "Zr–Mo", "per_nm2": 12.6, "shortest_and_mean_A": [2.94, 3.26]}], "Bader_charge_of_the_electrode's_nearer_half_e_per_nm2": -0.16, "outermost_non-metals'_mean_Bader_charges_e": {"O": -1.26}, "search": "PET-MAD relaxed 192 structures, and DFT tried 4. In J/m² over the chosen one they had 0.00, 0.00, 0.00, 0.03 in r²SCAN+rVV10, roughly, and -0.04, -0.01, 0.00, 0.01 on PET-MAD."}}, "r²SCAN+rVV10_structure": {"formula": "O93Hf24Zr24Mo55", "cell_A": [[5.245, 0.0, 0.0], [0.005, 15.105, 0.0], [-1.269, 6.282, 31.514]], "only_these_atoms_are_printed": "those from 0.7 Å inside the outermost cations' planes to 3.7 Å outside", "atoms_x_y_z_A": "Mo 2.81 0.58 -2.71; Mo 5.21 1.97 -2.71; Mo 0.90 11.55 -2.59; Mo 1.23 8.80 -2.59; Mo 2.21 3.29 -2.57; Mo 1.56 6.09 -2.57; Mo 3.93 7.42 -2.56; Mo 3.81 10.19 -2.56; Mo 0.50 14.29 -2.46; Mo 4.55 4.77 -2.46; Mo 3.21 12.84 -2.41; O 4.11 1.05 -1.10; O 3.79 8.78 -0.83; O 3.55 3.61 -0.82; O 1.16 8.90 -0.47; O 0.65 14.28 -0.35; O 3.21 13.16 -0.26; Zr 2.48 10.31 -0.10; Zr 2.47 5.19 -0.10; Hf 5.17 7.43 -0.06; Hf 5.12 12.46 -0.01; Zr 2.54 15.04 0.05; Hf 5.04 2.52 0.23; O 1.83 4.12 16.91; Hf 0.09 0.01 17.56; Hf 0.12 10.14 17.60; Zr 2.80 2.49 17.60; Zr 2.72 12.51 17.62; Zr 2.83 7.53 17.63; Hf 0.16 5.10 17.63; O 4.77 6.76 18.87; O 1.66 10.99 18.87; O 4.21 1.37 18.91; Mo 0.57 12.39 20.18; Mo 1.34 6.94 20.21; Mo 3.44 10.99 20.21; Mo 3.93 8.24 20.26; Mo 4.83 2.83 20.28; Mo 1.88 4.13 20.29; Mo 2.48 1.28 20.31; Mo 0.02 15.09 20.33; Mo 4.17 5.39 20.33; Mo 1.08 9.59 20.34; Mo 2.91 13.73 20.37"}}, "run_times": ["r²SCAN+rVV10 relaxation of the film's bulk crystal in VASP (12 atoms): 974 s on 32 vCPUs (AMD EPYC).", "r²SCAN+rVV10, PBEsol, LDA, RPBE, TASK band edges of the film's bulk crystal in VASP (12 atoms): 110 s on 32 vCPUs (AMD EPYC).", "HSE06 band edges of the film's bulk crystal in VASP (12 atoms): 2,856 s on 32 vCPUs (AMD EPYC).", "r²SCAN+rVV10 Berry phases and PBEsol optical permittivity of the film's bulk crystal in VASP (12 atoms): 1,084 s on 32 vCPUs (AMD EPYC).", "r²SCAN+rVV10 relaxation of an electrode's bulk crystal in VASP (2 atoms): 164 s on 16 vCPUs (AMD EPYC).", "r²SCAN+rVV10 relaxation and single points of a molecule in VASP (2 atoms): 313 s on 16 vCPUs (AMD EPYC).", "search for an interface's structure with the learned potential PET-MAD, 4 runs (124 to 127 atoms): 707 to 1,125 s each on 32 vCPUs (AMD EPYC).", "first relaxation of a capacitor with the learned potential PET-MAD, 18 runs (160 to 199 atoms): 15 to 79 s each on 8 vCPUs (AMD EPYC, Intel Xeon).", "r²SCAN+rVV10 relaxation of a capacitor in VASP, with steps from PET-MAD, 19 runs (160 to 199 atoms): 1,521 to 6,927 s each on 32 vCPUs (AMD EPYC, Intel Xeon).", "r²SCAN+rVV10 single point of a capacitor in VASP, with Bader charges by critic2, 3 runs (196 to 199 atoms): 1,007 to 2,092 s each on 32 vCPUs (Intel Xeon).", "PBEsol, LDA, RPBE single points of a capacitor in VASP, 3 runs (196 to 199 atoms): 1,392 to 2,089 s each on 32 vCPUs (AMD EPYC).", "PBEsol single point of a capacitor in VASP, 3 runs (196 to 199 atoms): 1,332 to 1,470 s each on 32 vCPUs (AMD EPYC, Intel Xeon).", "r²SCAN+rVV10 single point of a capacitor with spin in VASP, 3 runs (196 to 199 atoms): 2,341 to 4,545 s each on 32 vCPUs (AMD EPYC, Intel Xeon).", "TASK single point of a capacitor in VASP, 3 runs (196 to 199 atoms): 1,235 to 3,344 s each on 32 vCPUs (AMD EPYC).", "r²SCAN+rVV10 band edges and Berry phase of a crystal that repeats the film's middle in VASP, 3 runs (12 atoms): 83 to 105 s each on 32 vCPUs (AMD EPYC, Intel Xeon)."]}